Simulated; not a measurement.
{"material": "monolayer ZrS₂ on TiS₂", "family": "contacts to monolayer semiconductors", "design": {"channel": "ZrS2", "contact": "TiS2", "face": null}, "system": "monolayer ZrS₂ on TiS₂", "channel": "ZrS₂", "contact": "TiS₂", "contact_structure": "1T", "contact_face": "(0001)", "method": "One unstrained sheet on a slab of the contact, relaxed in r²SCAN+rVV10 by our DFT code, with 0.1 eV of Gaussian smearing, from a structure that the learned potential PET-MAD had chosen and relaxed. The free sheet's HSE06 band edges, with spin–orbit shifts from r²SCAN in VASP, are placed by the electrostatic potential at the sheet's innermost atoms. The values are the cells' weighted mean.", "check_against_measurements": {"summary": "Against published spectra of 18 monolayers on clean conductors (such as those of Bruix et al.), hole barriers were 0.20 eV off (root mean square, and 0.64 at worst), and the change from one channel to another 0.13 eV off, while three monolayer transistors' electron barriers (Xing et al. and Liu et al.) were 0.16 to 0.63 eV under the calculated ones. The change from one contact to another is much less sure: in those spectra it was 0.23 eV off, no better than predicting no change (0.20), and in devices, mostly of thicker flakes that were calculated as one sheet, it was 0.34 eV off against 0.42, a gain that rests on one laboratory's series, with only 5 of 14 large calculated changes measured at half their size or more. One more measured contact gave no result, as its relaxation didn't settle. A later comparison, with one spectrum each of MoSSe, WSSe, PtTe₂, phosphorene, arsenene and PbI₂ (such as that of Sakano et al.), was worse: their hole barriers were 0.38 eV off (0.73 for phosphorene), and a change of channel 0.41 eV, against 0.73 for predicting none. Beyond those, only the dichalcogenides of Mo and W, PtSe₂, InSe and GaSe were compared. The other properties, the metallic compounds and most of the other contacts weren't.", "properties": {"electron barrier": {"bar": "missed, with an error of 0.23 eV in a change of contact in spectra, against 0.20 for predicting no change, though it met the bar in devices and, over all the spectra, for a change of channel", "least_change_taken_as_resolved": "0.45 eV"}, "hole barrier": {"bar": "missed, with an error of 0.23 eV in a change of contact in spectra, against 0.20 for predicting no change, though it met the bar in devices and, over all the spectra, for a change of channel", "least_change_taken_as_resolved": "0.45 eV"}}, "failed": {"a barrier's change between two contacts, against spectra": "an error in a change of 0.23 eV, against a bar of 0.40 and 0.20 for predicting no change, though it beat that against devices"}}, "limits": "This is an ideal, clean and static contact to an undoped sheet, unlike a metal that is evaporated straight onto one. The free sheet's edges are moved rigidly, which leaves out the contact's screening of the gap and the mixing of their states. Barriers read from transistors can be far lower. Only pure Fe, Co and Ni have spin, and no charge density wave is looked for, though a contact's free top layer can relax into one. The sheet can shift one thin slab's work function by up to about 0.3 eV.", "definitions": "The electron barrier is the sheet's conduction edge less the Fermi level, and the hole barrier the Fermi level less its valence edge. The spacing is between the two facing planes of atoms. The work of separation parts the two without letting either relax.", "free_sheet": {"structure": "1T", "lattice_A": [3.678, 3.678], "ionisation_energy_eV": 7.059, "electron_affinity_eV": 5.073}, "values": {"electron_barrier_eV": 0.863, "hole_barrier_eV": 1.123, "work_function_of_slab_underside_eV": 5.992, "vacuum_level_change_on_adding_sheet_eV": -0.059, "rigid_work_of_separation_J_per_m2": 0.245, "spacing_between_outer_planes_A": 3.255}, "cells": [{"contact_thickness": "2 layers", "contact_strains": [-0.0103, -0.0103], "area_A2": 187.46, "weight": 0.778, "values": {"electron_barrier_eV": 0.824, "hole_barrier_eV": 1.162, "work_function_of_slab_underside_eV": 5.953, "vacuum_level_change_on_adding_sheet_eV": -0.059, "rigid_work_of_separation_J_per_m2": 0.247, "spacing_between_outer_planes_A": 3.252}, "largest_force_eV_per_A": 0.001, "structure_from_learned_potential": {"cell_A": [[14.712, 0.0, 0.0], [-7.356, 12.741, 0.0], [0.0, 0.0, 29.084]], "symbols": ["Zr", "S", "S", "Zr", "S", "S", "Zr", "S", "S", "Zr", "S", "S", "Zr", "S", "S", "Zr", "S", "S", "Zr", "S", "S", "Zr", "S", "S", "Zr", "S", "S", "Zr", "S", "S", "Zr", "S", "S", "Zr", "S", "S", "Zr", "S", "S", "Zr", "S", "S", "Zr", "S", "S", "Zr", "S", "S", "S", "S", "S", "S", "S", "S", "S", "S", "S", "S", "S", "S", "S", "S", "S", "S", "S", "S", "S", "Ti", "Ti", "Ti", "Ti", "Ti", "Ti", "Ti", "Ti", "Ti", "Ti", "Ti", "Ti", "Ti", "Ti", "Ti", "Ti", "Ti", "Ti", "Ti", "S", "S", "S", "S", "S", "S", "S", "S", "S", "S", "S", "S", "S", "S", "S", "S", "S", "S", "S", "S", "S", "S", "S", "S", "S", "S", "S", "S", "S", "S", "S", "S", "S", "S", "S", "S", "S", "S", "Ti", "Ti", "Ti", "Ti", "Ti", "Ti", "Ti", "Ti", "Ti", "Ti", "Ti", "Ti", "Ti", "Ti", "Ti", "Ti", "Ti", "Ti", "Ti", "S", "S", "S", "S", "S", "S", "S", "S", "S", "S", "S", "S", "S", "S", "S", "S", "S", "S", "S"], "positions_A": [[0.498, 0.21, 20.646], [0.502, 2.341, 22.08], [2.34, 1.265, 19.209], [-1.338, 3.394, 20.646], [-1.334, 5.525, 22.081], [0.501, 4.462, 19.196], [-3.18, 6.582, 20.656], [-3.181, 8.714, 22.084], [-1.347, 7.651, 19.204], [-5.019, 9.767, 20.642], [-5.019, 11.892, 22.083], [-3.172, 10.833, 19.205], [4.177, 0.209, 20.656], [4.177, 2.345, 22.08], [6.015, 1.28, 19.21], [2.338, 3.396, 20.638], [2.338, 5.525, 22.075], [4.176, 4.463, 19.196], [0.498, 6.581, 20.637], [0.5, 8.707, 22.079], [2.342, 7.643, 19.198], [-1.34, 9.767, 20.647], [-1.333, 11.896, 22.082], [0.499, 10.828, 19.196], [7.857, 0.21, 20.638], [7.857, 2.339, 22.076], [9.698, 1.275, 19.194], [6.016, 3.399, 20.642], [6.016, 5.525, 22.079], [7.857, 4.461, 19.195], [4.177, 6.581, 20.641], [4.176, 8.708, 22.079], [6.024, 7.652, 19.204], [2.335, 9.766, 20.644], [2.336, 11.897, 22.078], [4.174, 10.832, 19.213], [11.533, 0.213, 20.644], [11.533, 2.339, 22.08], [13.376, 1.276, 19.198], [9.692, 3.395, 20.641], [9.691, 5.522, 22.082], [11.54, 4.461, 19.216], [7.855, 6.581, 20.644], [7.858, 8.711, 22.081], [9.694, 7.642, 19.204], [6.016, 9.768, 20.65], [6.015, 11.898, 22.083], [7.855, 10.835, 19.2], [-4.261, 11.421, 15.911], [-3.862, 8.063, 15.909], [-1.162, 10.071, 15.925], [1.555, 12.086, 15.93], [-0.77, 6.715, 15.909], [1.939, 8.737, 15.915], [4.659, 10.741, 15.902], [-0.386, 3.366, 15.916], [2.327, 5.381, 15.919], [5.032, 7.391, 15.906], [7.747, 9.397, 15.912], [0.006, 0.016, 15.922], [2.718, 2.034, 15.904], [5.427, 4.04, 15.915], [8.134, 6.056, 15.916], [5.803, 0.681, 15.905], [8.519, 2.702, 15.928], [11.229, 4.718, 15.894], [11.621, 1.36, 15.927], [-3.092, 9.85, 14.492], [-2.701, 6.499, 14.474], [0.008, 8.508, 14.497], [2.718, 10.523, 14.494], [0.397, 5.153, 14.49], [3.102, 7.166, 14.489], [5.818, 9.174, 14.479], [0.781, 1.803, 14.493], [3.493, 3.816, 14.487], [6.202, 5.824, 14.49], [8.915, 7.838, 14.488], [-6.189, 11.188, 14.491], [3.876, 0.46, 14.476], [6.592, 2.469, 14.496], [9.296, 4.485, 14.49], [-0.378, 11.858, 14.501], [9.687, 1.132, 14.507], [12.395, 3.142, 14.489], [5.43, 12.533, 14.496], [-2.316, 11.635, 13.06], [-1.929, 8.29, 13.057], [0.776, 10.3, 13.066], [3.485, 12.313, 13.07], [1.163, 6.946, 13.061], [3.87, 8.957, 13.059], [6.586, 10.971, 13.059], [1.55, 3.591, 13.059], [4.261, 5.603, 13.058], [6.973, 7.611, 13.055], [-5.03, 9.628, 13.06], [1.934, 0.238, 13.057], [4.653, 2.252, 13.058], [7.359, 4.259, 13.06], [10.065, 6.274, 13.054], [7.75, 0.907, 13.072], [10.452, 2.915, 13.066], [-1.543, 4.928, 13.056], [13.552, 1.577, 13.062], [-4.259, 11.4, 9.855], [-3.872, 8.047, 9.855], [-1.162, 10.059, 9.855], [1.549, 12.071, 9.855], [-0.774, 6.706, 9.855], [1.936, 8.718, 9.855], [4.646, 10.73, 9.855], [-0.387, 3.353, 9.855], [2.323, 5.365, 9.855], [5.033, 7.377, 9.855], [7.743, 9.388, 9.855], [0.0, 0.0, 9.855], [2.71, 2.012, 9.855], [5.42, 4.024, 9.855], [8.131, 6.035, 9.855], [5.808, 0.671, 9.855], [8.518, 2.682, 9.855], [11.228, 4.694, 9.855], [11.615, 1.341, 9.855], [-3.097, 9.836, 8.429], [-2.71, 6.482, 8.429], [0.0, 8.494, 8.429], [2.71, 10.506, 8.429], [0.387, 5.141, 8.429], [3.097, 7.153, 8.429], [5.808, 9.165, 8.429], [0.774, 1.788, 8.429], [3.484, 3.8, 8.429], [6.195, 5.812, 8.429], [8.905, 7.824, 8.429], [-6.195, 11.177, 8.429], [3.872, 0.447, 8.429], [6.582, 2.459, 8.429], [9.292, 4.471, 8.429], [-0.387, 11.847, 8.429], [9.679, 1.118, 8.429], [12.39, 3.13, 8.429], [5.42, 12.518, 8.429], [-2.323, 11.624, 7.0], [-1.936, 8.271, 7.0], [0.774, 10.282, 7.0], [3.484, 12.294, 7.0], [1.162, 6.93, 7.0], [3.872, 8.941, 7.0], [6.582, 10.953, 7.0], [1.549, 3.576, 7.0], [4.259, 5.588, 7.0], [6.969, 7.6, 7.0], [-5.033, 9.612, 7.0], [1.936, 0.224, 7.0], [4.646, 2.235, 7.0], [7.356, 4.247, 7.0], [10.066, 6.259, 7.0], [7.743, 0.894, 7.0], [10.454, 2.906, 7.0], [-1.549, 4.918, 7.0], [13.551, 1.565, 7.0]]}, "structure_after_dft": {"cell_A": [[14.712, 0.0, 0.0], [-7.356, 12.741, 0.0], [0.0, 0.0, 29.084]], "symbols": ["Zr", "S", "S", "Zr", "S", "S", "Zr", "S", "S", "Zr", "S", "S", "Zr", "S", "S", "Zr", "S", "S", "Zr", "S", "S", "Zr", "S", "S", "Zr", "S", "S", "Zr", "S", "S", "Zr", "S", "S", "Zr", "S", "S", "Zr", "S", "S", "Zr", "S", "S", "Zr", "S", "S", "Zr", "S", "S", "S", "S", "S", "S", "S", "S", "S", "S", "S", "S", "S", "S", "S", "S", "S", "S", "S", "S", "S", "Ti", "Ti", "Ti", "Ti", "Ti", "Ti", "Ti", "Ti", "Ti", "Ti", "Ti", "Ti", "Ti", "Ti", "Ti", "Ti", "Ti", "Ti", "Ti", "S", "S", "S", "S", "S", "S", "S", "S", "S", "S", "S", "S", "S", "S", "S", "S", "S", "S", "S", "S", "S", "S", "S", "S", "S", "S", "S", "S", "S", "S", "S", "S", "S", "S", "S", "S", "S", "S", "Ti", "Ti", "Ti", "Ti", "Ti", "Ti", "Ti", "Ti", "Ti", "Ti", "Ti", "Ti", "Ti", "Ti", "Ti", "Ti", "Ti", "Ti", "Ti", "S", "S", "S", "S", "S", "S", "S", "S", "S", "S", "S", "S", "S", "S", "S", "S", "S", "S", "S"], "positions_A": [[0.499, 0.214, 20.517], [0.501, 2.339, 21.956], [2.339, 1.268, 19.081], [-1.338, 3.398, 20.517], [-1.335, 5.524, 21.955], [0.502, 4.464, 19.07], [-3.178, 6.587, 20.521], [-3.182, 8.711, 21.956], [-1.346, 7.652, 19.076], [-5.017, 9.77, 20.504], [-5.018, 11.888, 21.955], [-3.172, 10.834, 19.074], [4.178, 0.213, 20.522], [4.176, 2.341, 21.956], [6.016, 1.282, 19.084], [2.339, 3.401, 20.511], [2.338, 5.523, 21.954], [4.174, 4.463, 19.072], [0.501, 6.584, 20.51], [0.5, 8.706, 21.956], [2.342, 7.642, 19.074], [-1.339, 9.771, 20.518], [-1.335, 11.894, 21.956], [0.502, 10.828, 19.07], [7.858, 0.214, 20.508], [7.859, 2.337, 21.954], [9.696, 1.276, 19.065], [6.018, 3.401, 20.518], [6.017, 5.524, 21.957], [7.854, 4.459, 19.07], [4.178, 6.584, 20.513], [4.178, 8.706, 21.956], [6.024, 7.651, 19.078], [2.337, 9.77, 20.519], [2.337, 11.897, 21.954], [4.174, 10.831, 19.086], [11.534, 0.216, 20.511], [11.533, 2.335, 21.954], [13.375, 1.279, 19.069], [9.694, 3.398, 20.511], [9.693, 5.521, 21.956], [11.539, 4.461, 19.087], [7.856, 6.584, 20.516], [7.86, 8.71, 21.955], [9.693, 7.642, 19.073], [6.019, 9.77, 20.52], [6.017, 11.897, 21.956], [7.854, 10.834, 19.07], [-4.263, 11.412, 15.822], [-3.862, 8.055, 15.822], [-1.162, 10.063, 15.832], [1.554, 12.077, 15.829], [-0.771, 6.704, 15.82], [1.936, 8.731, 15.821], [4.653, 10.733, 15.807], [-0.39, 3.354, 15.826], [2.325, 5.372, 15.832], [5.027, 7.382, 15.819], [7.743, 9.388, 15.826], [0.003, 0.006, 15.831], [2.717, 2.023, 15.814], [5.428, 4.026, 15.825], [8.133, 6.045, 15.83], [5.805, 0.67, 15.809], [8.517, 2.688, 15.83], [11.226, 4.704, 15.805], [11.616, 1.348, 15.83], [-3.096, 9.843, 14.405], [-2.708, 6.49, 14.395], [-0.0, 8.5, 14.41], [2.71, 10.512, 14.398], [0.391, 5.145, 14.402], [3.096, 7.158, 14.401], [5.811, 9.169, 14.396], [0.776, 1.793, 14.408], [3.486, 3.809, 14.401], [6.197, 5.818, 14.411], [8.908, 7.829, 14.404], [-6.195, 11.181, 14.404], [3.872, 0.452, 14.394], [6.584, 2.465, 14.401], [9.29, 4.475, 14.403], [-0.383, 11.851, 14.406], [9.68, 1.124, 14.404], [12.392, 3.134, 14.401], [5.422, 12.527, 14.406], [-2.321, 11.626, 12.982], [-1.932, 8.28, 12.983], [0.774, 10.287, 12.983], [3.487, 12.304, 12.984], [1.161, 6.934, 12.986], [3.871, 8.946, 12.98], [6.585, 10.96, 12.983], [1.551, 3.582, 12.985], [4.261, 5.596, 12.985], [6.973, 7.602, 12.983], [-5.032, 9.618, 12.986], [1.932, 0.229, 12.982], [4.649, 2.244, 12.98], [7.356, 4.254, 12.984], [10.066, 6.266, 12.982], [7.747, 0.897, 12.985], [10.452, 2.91, 12.985], [-1.544, 4.921, 12.981], [13.554, 1.57, 12.983], [-4.259, 11.4, 10.039], [-3.872, 8.047, 10.039], [-1.162, 10.059, 10.039], [1.549, 12.071, 10.039], [-0.774, 6.706, 10.039], [1.936, 8.718, 10.039], [4.646, 10.73, 10.039], [-0.387, 3.353, 10.039], [2.323, 5.365, 10.039], [5.033, 7.377, 10.039], [7.743, 9.388, 10.039], [0.0, 0.0, 10.039], [2.71, 2.012, 10.039], [5.42, 4.024, 10.039], [8.131, 6.035, 10.039], [5.808, 0.671, 10.039], [8.518, 2.682, 10.039], [11.228, 4.694, 10.039], [11.615, 1.341, 10.039], [-3.097, 9.836, 8.621], [-2.71, 6.482, 8.621], [0.0, 8.494, 8.621], [2.71, 10.506, 8.621], [0.387, 5.141, 8.621], [3.097, 7.153, 8.621], [5.808, 9.165, 8.621], [0.774, 1.788, 8.621], [3.484, 3.8, 8.621], [6.195, 5.812, 8.621], [8.905, 7.824, 8.621], [-6.195, 11.177, 8.621], [3.872, 0.447, 8.621], [6.582, 2.459, 8.621], [9.292, 4.471, 8.621], [-0.387, 11.847, 8.621], [9.679, 1.118, 8.621], [12.39, 3.13, 8.621], [5.42, 12.518, 8.621], [-2.323, 11.624, 7.198], [-1.936, 8.271, 7.198], [0.774, 10.282, 7.198], [3.484, 12.294, 7.198], [1.162, 6.93, 7.198], [3.872, 8.941, 7.198], [6.582, 10.953, 7.198], [1.549, 3.576, 7.198], [4.259, 5.588, 7.198], [6.969, 7.6, 7.198], [-5.033, 9.612, 7.198], [1.936, 0.224, 7.198], [4.646, 2.235, 7.198], [7.356, 4.247, 7.198], [10.066, 6.259, 7.198], [7.743, 0.894, 7.198], [10.454, 2.906, 7.198], [-1.549, 4.918, 7.198], [13.551, 1.565, 7.198]]}}, {"contact_thickness": "2 layers", "contact_strains": [0.0362, 0.0362], "area_A2": 140.59, "weight": 0.222, "values": {"electron_barrier_eV": 1.001, "hole_barrier_eV": 0.985, "work_function_of_slab_underside_eV": 6.129, "vacuum_level_change_on_adding_sheet_eV": -0.058, "rigid_work_of_separation_J_per_m2": 0.236, "spacing_between_outer_planes_A": 3.262}, "largest_force_eV_per_A": 0.012, "structure_from_learned_potential": {"cell_A": [[-0.0, 12.741, 0.0], [-11.034, -6.371, 0.0], [0.0, 0.0, 28.579]], "symbols": ["Zr", "S", "S", "Zr", "S", "S", "Zr", "S", "S", "Zr", "S", "S", "Zr", "S", "S", "Zr", "S", "S", "Zr", "S", "S", "Zr", "S", "S", "Zr", "S", "S", "Zr", "S", "S", "Zr", "S", "S", "Zr", "S", "S", "S", "S", "S", "S", "S", "S", "S", "S", "S", "S", "S", "S", "S", "Ti", "Ti", "Ti", "Ti", "Ti", "Ti", "Ti", "Ti", "Ti", "Ti", "Ti", "Ti", "Ti", "S", "S", "S", "S", "S", "S", "S", "S", "S", "S", "S", "S", "S", "S", "S", "S", "S", "S", "S", "S", "S", "S", "S", "S", "S", "S", "Ti", "Ti", "Ti", "Ti", "Ti", "Ti", "Ti", "Ti", "Ti", "Ti", "Ti", "Ti", "Ti", "S", "S", "S", "S", "S", "S", "S", "S", "S", "S", "S", "S", "S"], "positions_A": [[-9.38, -2.759, 20.111], [-9.375, -0.63, 21.549], [-7.539, -1.698, 18.667], [-5.706, -2.757, 20.123], [-5.703, -0.629, 21.557], [-3.863, -1.693, 18.682], [-7.537, 0.425, 20.111], [-7.54, 2.544, 21.563], [-5.685, 1.496, 18.685], [-9.378, 3.607, 20.125], [-9.384, 5.734, 21.567], [-7.528, 4.668, 18.701], [-3.858, 0.426, 20.125], [-3.851, 2.551, 21.571], [-2.016, 1.497, 18.685], [-5.694, 3.608, 20.144], [-5.702, 5.74, 21.579], [-3.858, 4.685, 18.707], [-7.545, 6.792, 20.139], [-7.547, 8.932, 21.561], [-5.707, 7.854, 18.702], [-0.183, 0.426, 20.123], [-0.176, 2.557, 21.56], [1.658, 1.479, 18.683], [-2.016, 3.616, 20.132], [-2.011, 5.746, 21.568], [-0.185, 4.683, 18.675], [-3.863, 6.803, 20.147], [-3.865, 8.937, 21.569], [-2.032, 7.869, 18.691], [-0.183, 6.802, 20.117], [-0.182, 8.925, 21.56], [1.66, 7.864, 18.671], [-2.024, 9.986, 20.125], [-2.02, 12.112, 21.564], [-0.181, 11.044, 18.682], [0.003, 0.001, 15.447], [-0.855, 3.418, 15.45], [-3.4, 0.976, 15.444], [-5.929, -1.473, 15.459], [-8.476, -3.922, 15.452], [-1.698, 6.846, 15.44], [-4.252, 4.404, 15.416], [-6.796, 1.967, 15.447], [-9.337, -0.494, 15.469], [-2.538, 10.282, 15.444], [-5.077, 7.832, 15.421], [-7.634, 5.4, 15.424], [-10.186, 2.944, 15.453], [-1.414, 1.451, 14.09], [-2.258, 4.871, 14.084], [-4.816, 2.428, 14.08], [-7.353, -0.015, 14.108], [-9.895, -2.465, 14.104], [-3.089, 8.312, 14.077], [-5.654, 5.873, 14.056], [-8.21, 3.424, 14.088], [-10.741, 0.96, 14.101], [-3.948, -0.997, 14.089], [-6.489, -3.434, 14.095], [-9.049, 6.86, 14.086], [-0.556, 10.769, 14.091], [-1.978, -0.495, 12.728], [-2.827, 2.929, 12.724], [-5.383, 0.479, 12.733], [-7.921, -1.958, 12.743], [-10.466, -4.407, 12.733], [-3.666, 6.365, 12.717], [-6.232, 3.911, 12.719], [-8.772, 1.46, 12.74], [-0.271, 5.383, 12.738], [-4.521, 9.803, 12.728], [-7.074, 7.361, 12.722], [-9.622, 4.901, 12.728], [-1.119, 8.815, 12.729], [0.0, 0.0, 9.714], [-0.849, 3.43, 9.714], [-3.395, 0.98, 9.714], [-5.942, -1.47, 9.714], [-8.488, -3.92, 9.714], [-1.698, 6.861, 9.714], [-4.244, 4.41, 9.714], [-6.79, 1.96, 9.714], [-9.337, -0.49, 9.714], [-2.546, 10.291, 9.714], [-5.093, 7.841, 9.714], [-7.639, 5.391, 9.714], [-10.186, 2.94, 9.714], [-1.415, 1.47, 8.356], [-2.264, 4.9, 8.356], [-4.81, 2.45, 8.356], [-7.356, 0.0, 8.356], [-9.903, -2.45, 8.356], [-3.112, 8.331, 8.356], [-5.659, 5.881, 8.356], [-8.205, 3.43, 8.356], [-10.751, 0.98, 8.356], [-3.961, -0.98, 8.356], [-6.507, -3.43, 8.356], [-9.054, 6.861, 8.356], [-0.566, 10.781, 8.356], [-1.98, -0.49, 7.0], [-2.829, 2.94, 7.0], [-5.376, 0.49, 7.0], [-7.922, -1.96, 7.0], [-10.468, -4.41, 7.0], [-3.678, 6.371, 7.0], [-6.224, 3.92, 7.0], [-8.771, 1.47, 7.0], [-0.283, 5.391, 7.0], [-4.527, 9.801, 7.0], [-7.073, 7.351, 7.0], [-9.62, 4.9, 7.0], [-1.132, 8.821, 7.0]]}, "structure_after_dft": {"cell_A": [[-0.0, 12.741, 0.0], [-11.034, -6.371, 0.0], [0.0, 0.0, 28.579]], "symbols": ["Zr", "S", "S", "Zr", "S", "S", "Zr", "S", "S", "Zr", "S", "S", "Zr", "S", "S", "Zr", "S", "S", "Zr", "S", "S", "Zr", "S", "S", "Zr", "S", "S", "Zr", "S", "S", "Zr", "S", "S", "Zr", "S", "S", "S", "S", "S", "S", "S", "S", "S", "S", "S", "S", "S", "S", "S", "Ti", "Ti", "Ti", "Ti", "Ti", "Ti", "Ti", "Ti", "Ti", "Ti", "Ti", "Ti", "Ti", "S", "S", "S", "S", "S", "S", "S", "S", "S", "S", "S", "S", "S", "S", "S", "S", "S", "S", "S", "S", "S", "S", "S", "S", "S", "S", "Ti", "Ti", "Ti", "Ti", "Ti", "Ti", "Ti", "Ti", "Ti", "Ti", "Ti", "Ti", "Ti", "S", "S", "S", "S", "S", "S", "S", "S", "S", "S", "S", "S", "S"], "positions_A": [[-9.379, -2.754, 20.1], [-9.374, -0.632, 21.543], [-7.538, -1.699, 18.659], [-5.701, -2.756, 20.118], [-5.703, -0.63, 21.552], [-3.864, -1.693, 18.676], [-7.536, 0.427, 20.099], [-7.543, 2.538, 21.56], [-5.686, 1.5, 18.68], [-9.375, 3.613, 20.117], [-9.386, 5.733, 21.565], [-7.526, 4.672, 18.7], [-3.858, 0.427, 20.116], [-3.85, 2.546, 21.57], [-2.016, 1.498, 18.678], [-5.696, 3.612, 20.146], [-5.701, 5.738, 21.584], [-3.859, 4.686, 18.708], [-7.541, 6.799, 20.14], [-7.547, 8.935, 21.56], [-5.704, 7.853, 18.703], [-0.182, 0.43, 20.115], [-0.173, 2.555, 21.555], [1.661, 1.479, 18.677], [-2.017, 3.617, 20.126], [-2.004, 5.742, 21.567], [-0.186, 4.682, 18.667], [-3.858, 6.803, 20.15], [-3.861, 8.938, 21.569], [-2.034, 7.866, 18.686], [-0.178, 6.804, 20.106], [-0.179, 8.922, 21.555], [1.661, 7.864, 18.661], [-2.019, 9.988, 20.118], [-2.019, 12.11, 21.559], [-0.181, 11.044, 18.674], [0.006, -0.002, 15.427], [-0.853, 3.418, 15.424], [-3.401, 0.974, 15.423], [-5.932, -1.478, 15.432], [-8.473, -3.924, 15.424], [-1.698, 6.841, 15.413], [-4.251, 4.404, 15.389], [-6.795, 1.964, 15.421], [-9.335, -0.499, 15.445], [-2.539, 10.277, 15.423], [-5.081, 7.827, 15.393], [-7.63, 5.396, 15.396], [-10.183, 2.937, 15.429], [-1.407, 1.464, 14.068], [-2.257, 4.893, 14.056], [-4.802, 2.442, 14.056], [-7.353, -0.006, 14.085], [-9.894, -2.456, 14.082], [-3.11, 8.329, 14.054], [-5.657, 5.872, 14.024], [-8.206, 3.421, 14.064], [-10.748, 0.971, 14.079], [-3.958, -0.983, 14.069], [-6.503, -3.436, 14.066], [-9.054, 6.851, 14.062], [-0.565, 10.773, 14.069], [-1.977, -0.498, 12.715], [-2.824, 2.924, 12.703], [-5.38, 0.476, 12.714], [-7.92, -1.96, 12.719], [-10.466, -4.411, 12.714], [-3.664, 6.363, 12.691], [-6.231, 3.905, 12.694], [-8.772, 1.457, 12.718], [-0.269, 5.381, 12.714], [-4.52, 9.802, 12.707], [-7.076, 7.356, 12.696], [-9.624, 4.896, 12.709], [-1.119, 8.813, 12.712], [0.0, 0.0, 9.741], [-0.849, 3.43, 9.741], [-3.395, 0.98, 9.741], [-5.942, -1.47, 9.741], [-8.488, -3.92, 9.741], [-1.698, 6.861, 9.741], [-4.244, 4.41, 9.741], [-6.79, 1.96, 9.741], [-9.337, -0.49, 9.741], [-2.546, 10.291, 9.741], [-5.093, 7.841, 9.741], [-7.639, 5.391, 9.741], [-10.186, 2.94, 9.741], [-1.415, 1.47, 8.386], [-2.264, 4.9, 8.386], [-4.81, 2.45, 8.386], [-7.356, 0.0, 8.386], [-9.903, -2.45, 8.386], [-3.112, 8.331, 8.386], [-5.659, 5.881, 8.386], [-8.205, 3.43, 8.386], [-10.751, 0.98, 8.386], [-3.961, -0.98, 8.386], [-6.507, -3.43, 8.386], [-9.054, 6.861, 8.386], [-0.566, 10.781, 8.386], [-1.98, -0.49, 7.029], [-2.829, 2.94, 7.029], [-5.376, 0.49, 7.029], [-7.922, -1.96, 7.029], [-10.468, -4.41, 7.029], [-3.678, 6.371, 7.029], [-6.224, 3.92, 7.029], [-8.771, 1.47, 7.029], [-0.283, 5.391, 7.029], [-4.527, 9.801, 7.029], [-7.073, 7.351, 7.029], [-9.62, 4.9, 7.029], [-1.132, 8.821, 7.029]]}}], "run_times": ["starting structure from the learned potential PET-MAD, 2 runs (114 to 162 atoms): 32 to 48 s each on 16 vCPUs (AMD EPYC).", "r²SCAN+rVV10 relaxation in our DFT code, 2 runs (114 to 162 atoms): 398 to 3,185 s each on 60 vCPUs (Intel Xeon).", "r²SCAN+rVV10 single point in our DFT code, 2 runs (114 to 162 atoms): 196 to 559 s each on 60 vCPUs (AMD EPYC, Intel Xeon).", "r²SCAN+rVV10 single points on the whole and its two parts in our DFT code, 2 runs (114 to 162 atoms): 165 to 205 s each on 60 vCPUs (AMD EPYC, Intel Xeon)."]}